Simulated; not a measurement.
{"material": "amorphous SiO₂/largely crystalline HfO₂ with an oxide layer of 50% Ge and 50% Mo", "family": "dipole layers between amorphous silica and largely crystalline hafnia", "design": {"dopant": "Mo", "codopant": "Ge", "share": 50}, "added_cations_1e14_per_cm2": {"Ge": 3.63, "Mo": 3.63}, "method": "Learned potentials made this structure. NEP89 quenched the two films, and PET-MAD relaxed them, and then, with every mass set to 25 u, melted the middle of the stack at 5000 K, held it at 3200 K for 4.5 ps, cooled it to 1400 K in 9 ps and then to 100 K, and relaxed it. r²SCAN at 500 eV (PAW, Γ point, dipole correction) then relaxed it for up to 12 steps, towards 0.12 eV/Å. Atoms tagged 0 stayed where the potentials put them, and those tagged 2 moved as one body. The undoped stacks' and crystalline oxides' values were calculated beforehand in the DFT code, with the same PAW files. A threshold shift is the vacuum step of a blank, which is the same stack with a layer of HfO₂, less this stack's.", "check_against_measurements": "This method missed its check: for six elements, differences between mean shifts were 0.32 V off, where 0.25 was allowed and predicting no change gives 0.44. That supports a large change's direction, and not its size. The other quantities are unchecked. No measured shift was compared for Ge. No measured shift was compared for Mo.", "limits": "There is no silicon channel, gate metal or fixed charge, and the layer was put at the interface by hand. The potentials have no explicit long-range electrostatics. PET-MAD's energies favour large dipoles more than r²SCAN's do, so it probably exaggerates differences between layers. The slab's free faces can set its gap. The melt's height is fixed by an assumed volume for each oxide, which the added thickness mostly repeats.", "note": "This is one small glass. Its step scatters from glass to glass by 0.6 to 1.2 V, depending on the layer, so only the mean of many is a prediction. A state's shares are as the DFT code divides it among the atoms, and another division would give other shares.", "zero_of_the_shifts": "The blank only adds HfO₂ to HfO₂, which should shift nothing, yet its vacuum step lies 0.26 ± 0.05 V from that of the stack with no layer, for an unknown cause. So the zero of these shifts is unsure by about that much, and those from the blank were mostly more negative than the measured ones.", "threshold_shift_of_all_cells_V": {"mean": -0.362, "standard_error": 0.067, "cells": 127, "mean_from_the_stack_with_no_layer": -0.097}, "r2SCAN": {"vacuum_step_hafnia_less_silica_eV": -1.21, "slab_gap_eV": 2.253, "highest_filled_state_shares": {"O": 0.95, "Si": 0.0, "Hf": 0.05, "Mo": 0.0, "Ge": 0.0}, "lowest_empty_state_shares": {"O": 0.38, "Si": 0.01, "Hf": 0.02, "Mo": 0.58, "Ge": 0.01}, "threshold_shift_V": -0.349, "largest_force_left_eV_per_angstrom": 0.105, "dopants": {"Ge": {"effective_coordination_number": 4.18, "oxygen_bond_angstrom": 1.777, "share_of_its_oxygens_on_Si": 0.06, "share_of_its_oxygens_on_Hf": 0.75}, "Mo": {"effective_coordination_number": 4.06, "oxygen_bond_angstrom": 1.812, "share_of_its_oxygens_on_Si": 0.11, "share_of_its_oxygens_on_Hf": 0.58}}, "Si_O_Si_bridges": 46, "oxygens_on_one_Si": 4, "O_O_bonds": 0}, "structure_from_the_learned_potentials": {"cell_angstrom": [10.5, 10.5, 30.0], "elements": "O O Si O O O O Si Si O O Si O O O Si O O Si Si Si O O Si O O O Si O O Si Si O O O O O Si Si O O O Si Si O O Si O O Si O O O O O O O O O Si O Si Si O O O O Si Si O O Si O Hf O Hf O Hf Hf O O Hf Hf O O O O Hf O O O O O O O Hf O Hf O Hf O Hf O O Hf O O Hf O O O Hf O Hf O O O O O Hf O O O Hf O O O O Hf Hf O Hf Hf Hf O O O Hf O O O O O Hf O Mo Mo O O Mo O O O O Ge Mo O O O O Ge O Ge O O O O O O O Ge O", "tags": "0111010001010011100100100000110011000100101011101110101000011010111101111122111211212222112221121111121221112222222211111211121212211212222112221111111111111111111111111111", "positions_angstrom": [[2.293, 9.936, 7.199], [7.9, 0.555, 9.95], [5.124, 7.566, 12.046], [3.094, 4.891, 10.979], [10.026, 10.475, 7.405], [8.93, 6.145, 11.924], [7.614, 9.796, 6.096], [3.198, 8.731, 6.605], [0.568, 2.601, 8.672], [5.275, 0.404, 10.552], [9.346, 1.275, 5.308], [3.174, 9.908, 12.739], [1.461, 1.271, 8.68], [9.196, 4.045, 5.439], [5.651, 2.594, 11.939], [6.612, 6.635, 9.688], [4.006, 6.558, 12.634], [6.15, 9.936, 8.251], [1.002, 10.329, 8.099], [7.03, 2.789, 12.77], [3.392, 6.002, 7.481], [3.493, 7.612, 7.758], [7.206, 4.394, 13.053], [0.441, 7.893, 5.805], [5.853, 1.203, 6.29], [0.282, 7.858, 7.446], [1.754, 5.787, 7.548], [6.083, 5.442, 6.747], [6.77, 5.343, 10.674], [3.567, 0.96, 12.392], [0.398, 6.431, 8.257], [9.341, 2.633, 6.228], [6.537, 7.023, 12.702], [3.716, 2.546, 10.175], [2.081, 8.043, 5.533], [0.166, 2.857, 7.13], [4.703, 9.292, 6.123], [3.084, 3.952, 9.681], [6.062, 10.117, 6.635], [10.09, 9.16, 5.224], [1.439, 5.816, 12.734], [6.029, 2.026, 8.75], [2.984, 5.342, 12.503], [9.2, 10.286, 5.999], [0.868, 9.413, 9.426], [1.535, 3.747, 9.256], [0.526, 9.634, 10.988], [9.614, 5.577, 7.661], [10.25, 0.538, 11.212], [4.522, 1.655, 11.272], [9.74, 2.496, 9.624], [6.267, 6.156, 8.19], [9.795, 2.608, 16.534], [4.55, 5.86, 6.28], [1.927, 9.495, 11.781], [10.116, 6.56, 5.293], [7.469, 5.895, 5.974], [5.995, 3.833, 6.751], [8.076, 2.392, 7.208], [6.378, 0.566, 9.397], [5.428, 7.526, 10.42], [9.087, 5.544, 6.084], [9.039, 1.473, 10.682], [3.85, 4.76, 8.451], [9.983, 8.465, 11.419], [0.913, 4.667, 19.273], [8.076, 7.397, 9.777], [9.402, 7.139, 10.72], [6.465, 2.39, 7.233], [8.303, 2.243, 11.912], [0.149, 6.536, 9.833], [7.37, 5.712, 12.157], [2.556, 2.012, 20.888], [10.357, 0.947, 17.502], [4.647, 0.512, 22.767], [8.139, 1.773, 24.346], [3.458, 9.51, 17.301], [1.159, 6.242, 20.661], [8.23, 5.824, 20.703], [6.385, 2.924, 24.775], [1.462, 7.292, 18.751], [8.295, 0.546, 20.613], [9.885, 4.359, 23.244], [1.578, 0.628, 16.232], [4.647, 5.761, 22.761], [9.892, 0.483, 24.72], [1.136, 0.517, 22.762], [4.641, 7.021, 24.343], [1.196, 10.167, 18.882], [9.904, 9.905, 21.152], [9.895, 8.174, 24.773], [8.143, 8.489, 22.96], [4.644, 8.488, 22.954], [8.488, 4.109, 19.302], [6.04, 7.05, 16.476], [4.64, 1.774, 24.346], [7.308, 8.817, 18.478], [2.798, 8.829, 19.164], [3.944, 1.967, 15.762], [2.664, 3.323, 19.253], [3.402, 1.512, 18.459], [1.137, 1.774, 24.345], [2.982, 7.238, 20.763], [1.136, 3.241, 22.953], [1.138, 7.024, 24.34], [2.25, 3.622, 17.077], [1.472, 2.659, 14.575], [6.192, 3.091, 15.87], [6.396, 0.483, 24.718], [4.639, 3.235, 22.951], [2.889, 5.732, 24.705], [9.892, 9.611, 23.246], [8.135, 5.767, 22.763], [2.888, 4.354, 23.241], [8.137, 3.24, 22.955], [1.131, 5.764, 22.76], [2.815, 4.679, 21.099], [6.766, 9.595, 21.082], [6.445, 4.576, 21.12], [6.51, 3.304, 19.321], [2.748, 9.965, 20.997], [2.889, 8.171, 24.771], [9.728, 2.023, 20.954], [4.386, 1.128, 20.653], [0.702, 2.24, 19.015], [6.39, 5.732, 24.719], [9.774, 7.001, 20.545], [6.389, 8.173, 24.776], [1.636, 5.725, 17.477], [6.395, 9.607, 23.249], [8.147, 0.516, 22.764], [0.996, 0.651, 20.633], [4.488, 5.772, 20.452], [6.388, 4.358, 23.246], [0.62, 7.674, 14.761], [9.887, 2.925, 24.773], [2.889, 0.482, 24.713], [8.141, 7.021, 24.347], [2.888, 2.923, 24.771], [4.68, 7.486, 18.927], [9.966, 4.609, 21.218], [1.142, 8.491, 22.949], [9.886, 5.733, 24.715], [2.892, 9.607, 23.246], [4.776, 9.93, 19.553], [6.119, 8.595, 19.636], [0.825, 9.522, 15.027], [10.128, 9.717, 16.373], [2.618, 9.726, 14.27], [4.891, 6.07, 17.191], [3.402, 4.176, 13.605], [6.509, 7.041, 20.607], [10.471, 10.251, 13.807], [4.519, 9.005, 12.49], [9.377, 4.266, 16.081], [2.759, 3.453, 15.259], [4.588, 3.127, 19.928], [3.372, 5.21, 18.705], [7.647, 4.35, 16.107], [9.787, 4.908, 14.436], [3.21, 0.676, 16.93], [4.75, 4.543, 16.064], [10.051, 3.425, 19.86], [1.88, 5.3, 15.381], [10.204, 5.466, 17.033], [6.84, 2.147, 14.239], [5.856, 5.197, 18.658], [8.836, 0.738, 18.729], [6.499, 1.623, 20.509], [6.351, 2.316, 17.617], [0.658, 5.96, 14.28], [3.33, 6.804, 16.73]]}, "structure_after_r2SCAN": {"cell_angstrom": [10.5, 10.5, 30.0], "elements": "O O Si O O O O Si Si O O Si O O O Si O O Si Si Si O O Si O O O Si O O Si Si O O O O O Si Si O O O Si Si O O Si O O Si O O O O O O O O O Si O Si Si O O O O Si Si O O Si O Hf O Hf O Hf Hf O O Hf Hf O O O O Hf O O O O O O O Hf O Hf O Hf O Hf O O Hf O O Hf O O O Hf O Hf O O O O O Hf O O O Hf O O O O Hf Hf O Hf Hf Hf O O O Hf O O O O O Hf O Mo Mo O O Mo O O O O Ge Mo O O O O Ge O Ge O O O O O O O Ge O", "tags": "0111010001010011100100100000110011000100101011101110101000011010111101111122111211212222112221121111121221112222222211111211121212211212222112221111111111111111111111111111", "positions_angstrom": [[2.293, 9.936, 7.199], [7.91, 0.559, 9.948], [5.199, 7.661, 11.988], [3.108, 4.936, 10.94], [10.026, 10.475, 7.405], [8.963, 6.171, 11.908], [7.614, 9.796, 6.096], [3.198, 8.731, 6.605], [0.568, 2.601, 8.672], [5.296, 0.437, 10.559], [9.346, 1.275, 5.308], [3.236, 9.97, 12.712], [1.461, 1.271, 8.68], [9.196, 4.045, 5.439], [5.686, 2.643, 11.936], [6.66, 6.672, 9.661], [4.075, 6.654, 12.53], [6.15, 9.936, 8.251], [1.002, 10.329, 8.099], [7.072, 2.842, 12.754], [3.392, 6.002, 7.481], [3.493, 7.612, 7.758], [7.231, 4.452, 13.046], [0.441, 7.893, 5.805], [5.853, 1.203, 6.29], [0.282, 7.858, 7.446], [1.754, 5.787, 7.548], [6.083, 5.442, 6.747], [6.793, 5.393, 10.666], [3.596, 1.027, 12.385], [0.398, 6.431, 8.257], [9.341, 2.633, 6.228], [6.592, 7.1, 12.668], [3.736, 2.571, 10.171], [2.081, 8.043, 5.533], [0.166, 2.857, 7.13], [4.703, 9.292, 6.123], [3.084, 3.963, 9.675], [6.062, 10.117, 6.635], [10.09, 9.16, 5.224], [1.532, 5.96, 12.701], [6.029, 2.026, 8.75], [3.052, 5.445, 12.44], [9.2, 10.286, 5.999], [0.895, 9.419, 9.43], [1.537, 3.742, 9.261], [0.556, 9.664, 10.989], [9.614, 5.577, 7.661], [10.258, 0.558, 11.201], [4.56, 1.704, 11.267], [9.736, 2.505, 9.607], [6.267, 6.156, 8.19], [10.016, 2.777, 16.497], [4.55, 5.86, 6.28], [1.962, 9.556, 11.785], [10.116, 6.56, 5.293], [7.469, 5.895, 5.974], [5.995, 3.833, 6.751], [8.076, 2.392, 7.208], [6.39, 0.57, 9.394], [5.509, 7.616, 10.369], [9.087, 5.544, 6.084], [9.045, 1.489, 10.67], [3.85, 4.76, 8.451], [10.024, 8.485, 11.419], [1.152, 4.887, 19.213], [8.133, 7.417, 9.743], [9.443, 7.162, 10.712], [6.465, 2.39, 7.233], [8.326, 2.296, 11.879], [0.181, 6.541, 9.833], [7.401, 5.766, 12.144], [2.803, 2.258, 20.839], [10.585, 1.128, 17.474], [4.895, 0.768, 22.7], [8.387, 2.03, 24.278], [3.708, 9.706, 17.261], [1.4, 6.466, 20.602], [8.469, 6.069, 20.632], [6.633, 3.181, 24.707], [1.714, 7.51, 18.684], [8.53, 0.777, 20.557], [10.133, 4.616, 23.176], [1.785, 0.769, 16.179], [4.894, 6.018, 22.694], [10.14, 0.74, 24.653], [1.384, 0.773, 22.695], [4.889, 7.278, 24.276], [1.431, 10.39, 18.842], [10.151, 10.156, 21.09], [10.143, 8.431, 24.706], [8.39, 8.746, 22.892], [4.892, 8.745, 22.887], [8.725, 4.336, 19.232], [6.278, 7.224, 16.384], [4.888, 2.03, 24.279], [7.497, 9.062, 18.35], [3.035, 9.058, 19.118], [4.132, 2.141, 15.708], [2.903, 3.544, 19.182], [3.598, 1.721, 18.394], [1.385, 2.031, 24.277], [3.23, 7.483, 20.7], [1.384, 3.497, 22.886], [1.386, 7.281, 24.272], [2.47, 3.844, 17.036], [1.63, 2.83, 14.612], [6.38, 3.243, 15.833], [6.644, 0.74, 24.65], [4.887, 3.492, 22.884], [3.137, 5.988, 24.638], [10.14, 9.868, 23.179], [8.383, 6.024, 22.695], [3.136, 4.611, 23.173], [8.385, 3.496, 22.888], [1.379, 6.021, 22.692], [3.064, 4.928, 21.03], [7.033, 9.818, 20.993], [6.685, 4.82, 21.044], [6.743, 3.535, 19.255], [2.993, 10.208, 20.941], [3.137, 8.428, 24.704], [9.962, 2.261, 20.892], [4.63, 1.373, 20.587], [0.938, 2.458, 18.961], [6.638, 5.988, 24.652], [10.02, 7.233, 20.484], [6.637, 8.43, 24.709], [1.865, 5.942, 17.409], [6.643, 9.863, 23.181], [8.395, 0.773, 22.697], [1.24, 0.9, 20.585], [4.729, 6.022, 20.375], [6.636, 4.615, 23.178], [0.743, 7.81, 14.771], [10.135, 3.182, 24.706], [3.137, 0.739, 24.646], [8.389, 7.278, 24.28], [3.136, 3.18, 24.704], [4.925, 7.715, 18.83], [10.215, 4.847, 21.15], [1.39, 8.748, 22.882], [10.134, 5.989, 24.648], [3.14, 9.864, 23.179], [5.019, 10.165, 19.499], [6.349, 8.83, 19.543], [0.971, 9.66, 15.019], [10.303, 9.89, 16.38], [2.755, 9.796, 14.264], [5.117, 6.263, 17.104], [3.519, 4.305, 13.54], [6.76, 7.284, 20.522], [10.609, 10.369, 13.792], [4.588, 9.091, 12.443], [9.58, 4.423, 16.058], [2.952, 3.628, 15.221], [4.821, 3.353, 19.842], [3.606, 5.447, 18.636], [7.85, 4.481, 16.09], [9.966, 5.024, 14.405], [3.42, 0.86, 16.873], [4.97, 4.721, 15.989], [10.289, 3.661, 19.791], [2.09, 5.494, 15.316], [10.43, 5.641, 16.97], [6.933, 2.206, 14.226], [6.086, 5.424, 18.585], [9.059, 0.962, 18.68], [6.738, 1.873, 20.464], [6.509, 2.5, 17.587], [0.806, 6.112, 14.267], [3.564, 7.002, 16.635]]}, "run_times": ["melt and quench of 2 cells with the learned potential PET-MAD, 64 runs (172 atoms): 2,213 to 8,244 s each on 4 vCPUs (AMD EPYC, Intel Xeon).", "r²SCAN relaxation, 128 runs (172 atoms): 115 to 1,035 s each on 16 vCPUs (AMD EPYC, Intel Xeon).", "HSE06 single point, 4 runs (172 atoms): 483 to 725 s each on 16 vCPUs (AMD EPYC, Intel Xeon)."]}